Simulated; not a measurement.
{"formula": "K3TiF6", "space_group": "P-1", "property": "magnetic ground state among collinear orders", "method": {"name": "r²SCAN+U (U = 1.4 eV on Ti)", "program": "our DFT code", "known_error": "On oxides and halides with a U in our tests, it told rightly whether a magnet has a net moment or is an antiferromagnet in 158 of 184, missed measured ordered moments by 0.3 μB on average, and gave an order to 10 of 11 that really have none. Its competing phases and elements may have used any of our builds. Put on one zero, their energies agreed within 0.13 meV per atom in nine of ten, but about one magnetic run in fifty ended in another state."}, "notes": ["The moments are spins alone, and a site's is that within a sphere whose radius is about 0.4 of its atom's shortest bond.", "In our tests on five chlorides and bromides, the gap in r²SCAN with a U was up to 1.5 eV too narrow. We have tested no fluoride, whose gap may be several eV too narrow.", "A U can give moments to a compound with one d electron that really has none, as it does the metal SrVO₃, and VO₂, whose ions really pair."], "caution": "Some of these results are doubtful; see the notes after them.", "structure": {"cell": {"a": 6.004, "b": 6.252, "c": 6.123, "alpha": 91.17, "beta": 117.56, "gamma": 119.03}, "sites": [["K", "1a", 0, 0, 0], ["K", "2i", 0.495, 0.2578, 0.7264], ["Ti", "1g", 0, 0.5, 0.5], ["F", "2i", 0.0437, 0.8009, 0.3683], ["F", "2i", 0.0722, 0.6807, 0.8112], ["F", "2i", 0.4453, 0.6572, 0.6806]], "relaxed_in": "r²SCAN+U (U = 1.4 eV on Ti)", "starting_structure": "a calculated one from the Open Quantum Materials Database"}, "values": {"magnetic_order": "ferromagnetic", "kind_of_order_is_decided_in_this_method": false, "net_moment_μB_per_formula_unit": 1.0, "magnetisation_T": 0.069, "site_moments_μB": {"Ti": 0.71}}, "ground_state": {"method": "r²SCAN+U", "program": "our DFT code", "energy_above_hull_meV_per_atom": 15}, "repeats": [{"of": "relaxation and ground state", "report": ["VASP relaxed K₃TiF₆ again in r²SCAN+U, from our DFT code's structure and magnetic order, with VASP's own PAW files. Our DFT code's values are in brackets.", "It has space group P-1, with a = 6.004 Å (6.004 Å), b = 6.246 Å (6.252 Å), c = 6.122 Å (6.123 Å), α = 91.11° (91.17°), β = 117.61° (117.56°), γ = 119.06° (119.03°), and no atom shifted by more than 0.005 Å within the cell.", "Formation energy: −3.331 eV per atom (−3.347).", "Volume: 16.87 Å³ per atom (16.90).", "Gap: 1.91 eV (2.07).", "Net moment: 1.00 μB per formula unit (1.00).", "Largest site moment: 0.72 μB (0.71).", "VASP's U acts within its atomic spheres, on other orbitals than our DFT code's, so the codes differ more than they would without a U. VASP's fitted energies for Ti and F were matched to our DFT code's results, so the formation energies agree partly by construction.", "The repeat ended in the magnetic order that it was started in.", "VASP can't search for the lowest filling of the d orbitals, so it was started from the one that our DFT code found, and kept that. Started from free atoms instead, it finds the same filling."], "run_times": {"this_calculation": ["The learned potential PET-OMat, finite-difference Hessian to precondition DFT's relaxation (10 atoms): 10 s on 4 vCPUs (Intel Xeon).", "VASP, r²SCAN+U relaxation (10 atoms, 210 k-points, spin-polarised, 3 steps): 11 min on 32 vCPUs (Intel Xeon).", "VASP, r²SCAN+U single point (10 atoms, 210 k-points, spin-polarised): 11 min on 16 vCPUs (AMD EPYC).", "VASP, r²SCAN+U single point with band energies (10 atoms, 210 k-points, bands at 275 k-points, spin-polarised): 25 min on 16 vCPUs (AMD EPYC).", "Together these used 15 vCPU-hours."]}}], "notes_on_the_results": {"notes": ["The lowest orders that were compared lie within 1 meV per magnetic atom of each other, so in this method the crystal would order only below about 10 K, if at all, unless other pairs of spins couple more strongly.", "The crystal lies 15 meV per atom above another structure of this formula, one built by analogy with a form of K₃TiCl₆, in space group P2_1/c.", "The magnetic order is undecided, since the lowest states are too close to rank with confidence. One of them has opposed spins and no net moment, and the values are for another.", "This is the lowest state found from nine collinear starts. With the full k-points, and relaxed only where that promised a gain, the best other state, in which the share of Ti–Ti pairs that are opposed is all at 6.00 Å, none at 6.12 Å and all at 6.22 Å, lies within 0.1 meV per Ti of it.", "The electrons with a U may settle in several states, and this is the lowest that a search found in this cell."]}}